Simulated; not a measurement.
{"formula": "Na3Eu3GaSb4", "space_group": "P6_3mc", "property": "electric field gradients and quadrupole couplings", "method": {"name": "r²SCAN+rVV10", "program": "dft", "known_error": "In our tests on 74 crystals, none a known magnet or with a U, 83 quadrupole couplings lay typically 10% from the measured ones, but small ones can be far off, and in four salts with nearly degenerate d orbitals Fe's Mössbauer splittings were mostly 1.6 to 3 times too large."}, "notes": ["The gradients are for atoms at rest. Vzz is the tensor's principal value of largest size. A coupling is the size of eQVzz/h, for the isotope's tabulated quadrupole moment Q (Stone, IAEA, INDC(NDS)-0833, 2021). A site's number counts its element's sites in the structure's order.", "Spin–orbit coupling is left out, which can move the gradients at and beside Eu and Sb. In our tests it moved some heavy elements' by next to nothing, and Bi's in Bi₂Se₃ by over half.", "We haven't compared a gradient at Eu with measurement, so the known error doesn't cover it.", "The gradients are those of the magnetic state, whose order, uneven filling of the orbitals or slight distortion can give a site a gradient or an asymmetry that the structure's symmetry forbids. Where it makes a site's atoms differ, the largest is given. An NQR line leaves out the hyperfine field of that order, which would split it.", "The remaining notes are on the crystal's structure and ground state.", "r²SCAN can make the volume of a compound of divalent Eu 5% too small."], "caution": "Some of these results are doubtful; see the notes after them.", "values": {"sites": {"Na": {"Vzz_1e21_V_per_m2": -0.98, "asymmetry": 0.66, "isotope": "23Na", "quadrupole_coupling_size_MHz": 2.46, "highest_NQR_line_MHz": 1.32}, "Eu": {"Vzz_1e21_V_per_m2": 4.31, "asymmetry": 0.76, "isotope": "151Eu", "quadrupole_coupling_size_MHz": 94.1, "highest_NQR_line_MHz": 25.9}, "Ga": {"Vzz_1e21_V_per_m2": 3.55, "asymmetry": 0.0, "isotope": "69Ga", "quadrupole_coupling_size_MHz": 14.7, "highest_NQR_line_MHz": 7.35}, "Sb1": {"Vzz_1e21_V_per_m2": 14.6, "asymmetry": 0.0, "Vzz_axis": "along c (towards a neighbouring Ga)", "isotope": "121Sb", "quadrupole_coupling_size_MHz": 191, "highest_NQR_line_MHz": 57.3}, "Sb2": {"Vzz_1e21_V_per_m2": 22.6, "asymmetry": 0.03, "Vzz_axis": "towards a neighbouring Ga", "isotope": "121Sb", "quadrupole_coupling_size_MHz": 297, "highest_NQR_line_MHz": 88.9}}}, "structure": {"cell": {"a": 10.084, "c": 7.681}, "sites": [["Na", "6c", 0.1402, 0.8598, 0], ["Eu", "6c", 0.484, 0.516, 0.3184], ["Ga", "2b", "1/3", "2/3", 0.6887], ["Sb", "2b", "1/3", "2/3", 0.0516], ["Sb", "6c", 0.1869, 0.8131, 0.5887]], "relaxed_in": "r²SCAN+rVV10", "starting_structure": "a guess, made by putting other elements into another crystal's structure, and relaxing or resizing it with learned potentials"}, "ground_state": {"method": "r²SCAN+rVV10", "program": "dft", "energy_above_hull_meV_per_atom": 0, "magnetic_order": "ferromagnetic"}, "notes_on_the_results": {"notes": ["By Löwdin's projections, Sb1's p orbital along the axis of Vzz holds 1.14 electrons, and the two across it 1.40 each on average; Sb2's p orbital along the axis of Vzz holds 1.17 electrons, and the two across it 1.44 each on average. These counts move charge from anions to cations, so they compare only between sites with like neighbours, and to about 0.03 electron. In our tests such counts followed large changes of a gradient, but not always those of about 10%.", "At Na, Eu and Ga, a coarser mesh of k-points may change the gradient by up to a quarter, or by 0.04 × 10²¹ V/m² where it is small.", "The remaining notes are on the crystal's structure and ground state.", "r²SCAN puts europium's filled 4f states too high, which often closes a gap, and then makes its magnetic order unreliable. In that functional the crystal's electrons nearly fill whole bands, so the real one may well be a semiconductor.", "Spin–orbit coupling takes the ground state's density of states at the Fermi level from 0.10 to 0.47 per eV per atom.", "r²SCAN+rVV10 can choose the wrong magnetic order in a metal."]}, "run_times": {"this_property": ["r²SCAN+rVV10 single point with electric field gradients, 2 runs (22 atoms, spin-polarised): 4.1 min (175 k-points) and 5.8 min (441 k-points) on 16 vCPUs (Intel Xeon).", "r²SCAN+rVV10 single point (22 atoms, 175 k-points, spin-polarised): 6.1 min on 16 vCPUs (Intel Xeon).", "Together these used 4.3 vCPU-hours."]}}